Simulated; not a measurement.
{"film": "amorphous SiO₂", "gas": "CO", "method": "Plane-wave PAW DFT in VASP 6.6.1, at Γ, in fixed periodic cells with one neutral molecule or atom of the gas. The learned potential PET-MAD-S 1.6, with D3, proposed the sites and paths, and chose the optimiser's steps. Any structure here was then relaxed on r²SCAN+rVV10's own forces, with a cutoff of 400 eV and VASP's standard PAW datasets for most non-metals. Those settings also gave the vibrations, and leave multiple bonds such as N₂'s about 1% too long. Energies are single points at those structures, with more accurate datasets and a cutoff of 600 eV, in r²SCAN+rVV10, rev-vdW-DF2, PBE0-D3(BJ) and r²SCAN. The last lacks long-range dispersion, and any of them may prefer another site or path than the first's. Spin is assumed to be absent. Energies have no zero-point or thermal term, unless they say so.", "cells": "The film is modelled by 6 periodic cells, with no surface, which were chosen from 12 for a low energy, a wide gap and few dangling bonds. First the learned potential PET-MAD-S 1.6 quenched them from the melt at a median of about 80 K/ps, with springs to keep hot anions from pairing. r²SCAN, in an earlier build of our DFT code, then aged each by keeping whichever of over 100 local disturbances lowered it, and r²SCAN+rVV10 relaxed it to zero stress. This case tried 5 of them, with their atoms relaxed again in VASP.", "check_against_measurements": "This case has no verdict of its own. r²SCAN+rVV10's medians, with zero-point energy, were compared with measurements by marks that were set beforehand. Plain, melt-quenched amorphous SiO₂ passes, against silica glass. For He, Ne, H₂, O₂, Ar and N₂ the barriers to diffusion are off by 0.11 eV (14%) on average, and the permeabilities, at 200 to 1,000 °C, by a factor of 5. With Kr too, the permeabilities' activation energies are off by 0.16 eV (19%). Ar's barriers are too high, and O₂'s and N₂'s too low. SiO₂ of ordinary density that was built by bond switching is too open: its permeabilities are about 30 times too high, and their activation energies just miss their mark of 25%. A looser set of four barriers to diffusion, whose real films may differ from these cells, is off by 44%, and misses its mark of 35%. He's in amorphous ZrSiO₄ is within 1%, and water's is too low by under 10% in SiO₂ and by about a quarter in porous SiCOH, but H₂'s in hydrogenated carbon is six times too high. Against membranes that probably have pores or defects, with no mark, the activation energies of He and H₂ in SiC:H are six to eight times too high, and in the most methylated SiCOH, He's is about 20% too high and CO₂'s a third of the measured one. So a deposited film may pass a gas far more easily than these cells do.", "known_errors": "These are of the barrier to permeation in r²SCAN+rVV10, with percentages of the values' mean size. A case's cells scatter by 0.42 eV (37%) on average, as a standard deviation, so a median of five is itself rough. In cells of 22 films, nearly all of light elements, eight k-points or single points in a second code (our DFT code) each moved it by under 0.01 eV (under 1%) on average. Relaxing at the final settings moved it by 0.02 eV (1%), mostly through one cell that fell by a fifth. In the learned potential, eight copies of the cell with one molecule lowered it by 0.04 eV (3%) on average, and by up to 0.12 eV, in the 20 that converged. A harder search from another seed gave the same value, to 0.03 eV, in 24 of 28 cells, a lower one in two, a higher one in one, and no path in one. ", "film_alone": {"atoms_in_a_cell": {"O": 72, "Si": 36}, "density_g_per_cm3": 2.27, "median_gap_at_Γ_eV": {"r²SCAN+rVV10": 6.23, "rev-vdW-DF2": 5.43, "PBE0-D3(BJ)": 8.24, "r²SCAN": 6.36}}, "definitions": "A cell's path is the lowest that was found on which the gas can go on without end, in any one direction, through the periodic film. A window is a narrow place between two voids, and a top is a maximum of the energy along a path. The barrier to permeation is the highest top's energy minus the free gas's, and is negative where the whole path lies below that. The barrier to diffusion is that top's energy minus the cell's lowest site's, for a gas that has come to equilibrium among the sites. The gas has to stay whole, with no new covalent bond, though it may bind to a metal's ion, and H₂O, NH₃, HF and H₂ to any cation. Nothing here includes pinholes, cracks, grain boundaries, pores wider than a cell or transport after a reaction, any of which can carry far more in a real film. The potential searched the windows, dropping any hop in which the gas reacts, and it alone shows that a path joins up. DFT converged those of its tops that could be the highest, and their rivals, and then relaxed to both sides of the highest. A ring is a loop of the film's bonds at that top. The gas is followed in straight lines from the top to the minima on both sides, and may cross the smallest ring well before or after the top, which counts only if that ring is still whole. A larger ring is also named if one was found around the gas at the top. A top's lowest vibration is taken for the one along the path, and is left out. The gas's vibrations are harmonic, with the film held. One whose force constant is negative or under 0.05 eV/Å² is listed as soft, and is raised to that wherever it's used. The film's strain energy is that of its atoms as they stand, with the gas taken away, minus the relaxed film's. Two of the film's atoms count as bonded up to 0.33 Å beyond their covalent radii's sum, but not a metal to a metal, Si or Ge, nor two cations that only share an edge. A bond is listed as broken or made only if their distance also changes by more than 0.5 Å.", "cells_with_a_value": 5, "median_barrier_to_permeation_eV": {"r²SCAN+rVV10": 0.69, "rev-vdW-DF2": 0.83, "PBE0-D3(BJ)": 0.78, "r²SCAN": 0.98}, "methods_with_dispersion_agree_on_that": {"on_the_sign": true, "spread_eV": 0.14, "as_a_percent_of_r²SCAN+rVV10's": 20}, "median_barrier_to_diffusion_eV": {"r²SCAN+rVV10": 0.99, "rev-vdW-DF2": 1.08, "PBE0-D3(BJ)": 1.08, "r²SCAN": 1.05}, "r²SCAN+rVV10's_medians_with_the_gas's_zero-point_energy_eV": {"permeation": 0.74, "diffusion": 1.02}, "rough_permeability": {"about": "By transition-state theory at each cell's highest top alone: (kT/h) × (q_top/q_gas) × exp(−E/kT) × L²/(3V) ÷ RT. E is the barrier to permeation with no zero-point energy, L the path's repeat and V the cell's volume. q_top is the partition function of the gas's vibrations there, less the lowest, and q_gas the free ideal gas's in a unit volume, both from the bottoms of their wells. Every method takes r²SCAN+rVV10's vibrations. For a dilute gas, the flux through a film is this times the difference in pressure, divided by the thickness. It leaves out other paths and tops, tunnelling, the film's own motion and any change in the film on heating. It's therefore uncertain by a power of ten at best, and by many where the barrier is high, the film is cold or the cells differ.", "median_log10_of_mol_per_m_s_Pa": {"25 °C": {"r²SCAN+rVV10": -28.1, "rev-vdW-DF2": -30.5, "PBE0-D3(BJ)": -29.7, "r²SCAN": -33.0}, "200 °C": {"r²SCAN+rVV10": -23.5, "rev-vdW-DF2": -25.0, "PBE0-D3(BJ)": -24.4, "r²SCAN": -26.6}, "400 °C": {"r²SCAN+rVV10": -21.1, "rev-vdW-DF2": -22.1, "PBE0-D3(BJ)": -21.7, "r²SCAN": -23.2}, "900 °C": {"r²SCAN+rVV10": -18.5, "rev-vdW-DF2": -19.1, "PBE0-D3(BJ)": -18.8, "r²SCAN": -19.7}}, "r²SCAN+rVV10's_in_each_cell": {"25 °C": [-28.1, -29.0, -30.5, -15.1, -27.2], "200 °C": [-23.5, -24.0, -25.0, -15.0, -22.9], "400 °C": [-21.1, -21.4, -22.1, -14.8, -20.6], "900 °C": [-18.5, -18.7, -19.1, -14.5, -18.2]}}, "by_cell": {"cell 1": {"search": "The potential tried 73 windows and relaxed 41 hops among 38 sites, in 29,054 force calls. The path repeats after 11.4 Å. DFT was run at 1 of its 6 tops, and at 5 of rival paths.", "highest_top": {"energy_above_the_free_gas_eV": {"r²SCAN+rVV10": 0.69, "rev-vdW-DF2": 0.83, "PBE0-D3(BJ)": 0.78, "r²SCAN": 0.98}, "r²SCAN+rVV10": {"it_is": "a converged saddle", "zero-point_energy_above_the_free_gas's_eV": 0.05, "gas's_wavenumbers_per_cm": [180, 180, 240, 270, 2140], "gas's_bonds_Å": [1.14], "nearest_contacts_Å": "C···O 2.57, C···O 2.68, O···O 2.73, C···O 2.84, O···O 2.88, O···O 2.89", "gas's_Bader_charge": -0.02, "from_its_centre_to_the_untouched_film's_nearest_atom_Å": 2.09, "film's_largest_move_Å": "O 0.58", "film's_strain_energy_eV": 0.36, "film's_bonds_changed": "none", "gas's_atoms_from_its_centre_Å": "O -0.45 0.10 0.17; C 0.60 -0.14 -0.23", "film's_atoms_within_4_Å_of_that_centre": "O 0.32 2.02 -1.59; O -0.74 -0.32 -2.54; O 0.25 -1.77 2.03; O 1.25 0.75 2.57; O 0.12 -2.93 -0.36; O 0.78 2.74 0.91; Si -0.57 -2.76 1.08; Si -0.58 1.28 -2.71; Si 1.44 -0.84 2.62; O -2.07 -2.16 0.91; Si 0.41 2.10 2.33; O -1.17 1.66 2.49; Si 0.27 3.25 -0.54; O 2.74 -1.11 1.72; Si 1.01 -3.22 -1.66; O 2.44 -2.52 -1.39; O -2.03 1.91 -2.60; Si -0.76 -1.56 -3.57; O 0.33 -2.61 -3.00"}}, "barrier_to_diffusion_eV": {"r²SCAN+rVV10": 0.99, "rev-vdW-DF2": 1.08, "PBE0-D3(BJ)": 1.08, "r²SCAN": 1.05}, "the_step_across_that_top_in_r²SCAN+rVV10": {"gas's_move_Å": 5.4, "film's_largest_move_Å": 0.3, "smallest_ring_found_that_the_gas_passes_through": "Si₇O₇", "top_above_the_minima_on_its_two_sides,_at_the_relaxations'_settings_eV": [0.64, 0.84]}}, "cell 2": {"search": "The potential tried 71 windows and relaxed 17 hops among 33 sites, in 18,652 force calls. The path repeats after 11.6 Å. DFT was run at 1 of its 3 tops, and at 0 of rival paths.", "highest_top": {"energy_above_the_free_gas_eV": {"r²SCAN+rVV10": 0.74, "rev-vdW-DF2": 0.92, "PBE0-D3(BJ)": 0.78, "r²SCAN": 1.01}, "r²SCAN+rVV10": {"it_is": "a converged saddle", "zero-point_energy_above_the_free_gas's_eV": 0.05, "gas's_wavenumbers_per_cm": [130, 170, 290, 300, 2150], "gas's_bonds_Å": [1.14], "nearest_contacts_Å": "C···O 2.56, O···O 2.58, O···O 2.60, O···O 2.77, C···O 2.78, O···Si 2.84", "gas's_Bader_charge": -0.02, "from_its_centre_to_the_untouched_film's_nearest_atom_Å": 2.25, "film's_largest_move_Å": "O 0.33", "film's_strain_energy_eV": 0.34, "film's_bonds_changed": "none", "gas's_atoms_from_its_centre_Å": "O 0.03 0.05 -0.49; C -0.05 -0.06 0.65", "film's_atoms_within_4_Å_of_that_centre": "O -2.40 0.76 -0.04; O 2.49 -0.49 0.15; O 0.76 -2.45 0.20; Si -1.75 2.23 -0.23; O -0.72 2.62 0.95; O -0.93 2.38 -1.62; Si 2.32 -2.09 -0.03; O 2.48 2.10 -0.73; Si 3.25 0.93 0.11; O -1.69 -2.92 -0.85; Si -0.39 -3.53 -0.11; Si -3.68 -0.07 -0.57; Si -0.20 2.91 2.44; O 1.33 2.42 2.63; O -1.54 0.69 -3.49; O -3.37 -1.15 -1.75; Si -0.96 2.18 -3.21"}}, "barrier_to_diffusion_eV": {"r²SCAN+rVV10": 1.08, "rev-vdW-DF2": 1.25, "PBE0-D3(BJ)": 1.13, "r²SCAN": 1.13}, "the_step_across_that_top_in_r²SCAN+rVV10": {"gas's_move_Å": 6.1, "film's_largest_move_Å": 0.3, "smallest_ring_found_that_the_gas_passes_through": "Si₉O₉", "top_above_the_minima_on_its_two_sides,_at_the_relaxations'_settings_eV": [1.09, 0.82]}}, "cell 3": {"search": "The potential tried 72 windows and relaxed 26 hops among 47 sites, in 20,919 force calls. The path repeats after 12.0 Å. DFT was run at 1 of its 8 tops, and at 2 of rival paths.", "highest_top": {"energy_above_the_free_gas_eV": {"r²SCAN+rVV10": 0.83, "rev-vdW-DF2": 1.0, "PBE0-D3(BJ)": 0.86, "r²SCAN": 1.08}, "r²SCAN+rVV10": {"it_is": "a converged saddle", "zero-point_energy_above_the_free_gas's_eV": 0.05, "gas's_wavenumbers_per_cm": [160, 200, 250, 270, 2160], "gas's_bonds_Å": [1.138], "nearest_contacts_Å": "O···O 2.57, O···O 2.57, C···O 2.62, C···O 2.68, O···O 2.83, O···Si 2.94", "gas's_Bader_charge": -0.02, "from_its_centre_to_the_untouched_film's_nearest_atom_Å": 2.08, "film's_largest_move_Å": "O 0.53", "film's_strain_energy_eV": 0.49, "film's_bonds_changed": "none", "gas's_atoms_from_its_centre_Å": "O -0.32 0.31 0.21; C 0.42 -0.41 -0.28", "film's_atoms_within_4_Å_of_that_centre": "O -1.55 -1.94 0.34; O 1.51 2.11 0.30; O -0.35 0.59 -2.58; O 2.36 -0.06 1.54; O -0.57 -0.90 2.76; Si -1.78 -1.59 1.92; O -1.86 -1.43 -2.26; Si 2.63 1.49 1.24; O -0.61 3.18 -0.79; Si 1.01 3.05 -0.87; Si -2.47 -2.14 -0.98; Si 1.12 1.05 -3.07; O -2.99 -0.56 1.89; O 1.53 2.37 -2.25; Si -1.56 -0.23 -3.26; O 2.29 -0.07 -2.95"}}, "barrier_to_diffusion_eV": {"r²SCAN+rVV10": 1.2, "rev-vdW-DF2": 1.32, "PBE0-D3(BJ)": 1.23, "r²SCAN": 1.22}, "the_step_across_that_top_in_r²SCAN+rVV10": {"gas's_move_Å": 6.0, "film's_largest_move_Å": 0.3, "smallest_ring_found_that_the_gas_passes_through": "Si₈O₈", "top_above_the_minima_on_its_two_sides,_at_the_relaxations'_settings_eV": [1.18, 0.71]}}, "cell 4": {"search": "The potential tried 70 windows and relaxed 30 hops among 40 sites, in 15,812 force calls. The path repeats after 12.0 Å. DFT was run at 3 of its 11 tops, and at 1 of rival paths.", "highest_top": {"energy_above_the_free_gas_eV": {"r²SCAN+rVV10": -0.02, "rev-vdW-DF2": 0.09, "PBE0-D3(BJ)": 0.0, "r²SCAN": 0.21}, "r²SCAN+rVV10": {"it_is": "a converged saddle", "zero-point_energy_above_the_free_gas's_eV": 0.03, "gas's_wavenumbers_per_cm": [70, 110, 190, 200, 2180], "gas's_bonds_Å": [1.136], "nearest_contacts_Å": "C···O 2.74, O···O 2.75, C···O 2.89, O···O 3.02, O···O 3.18, C···O 3.26", "gas's_Bader_charge": -0.01, "from_its_centre_to_the_untouched_film's_nearest_atom_Å": 2.56, "film's_largest_move_Å": "O 0.20", "film's_strain_energy_eV": 0.06, "film's_bonds_changed": "none", "gas's_atoms_from_its_centre_Å": "O 0.13 -0.26 0.39; C -0.17 0.34 -0.53", "film's_atoms_within_4_Å_of_that_centre": "O 2.00 -1.03 -1.50; O -2.33 0.14 1.58; O -1.33 2.49 1.01; O 2.95 0.81 0.41; O -2.29 -2.28 0.75; Si -2.70 1.62 1.11; Si 3.24 -0.24 -0.81; O -2.28 -1.74 -1.88; Si -2.46 -1.39 2.07; O 0.02 -1.73 -3.14; Si 1.61 -1.61 -2.99; O -1.29 -1.84 3.06; O -3.46 1.72 -0.33; Si -2.86 -2.66 -0.69; Si -0.81 3.89 0.37"}}, "barrier_to_diffusion_eV": {"r²SCAN+rVV10": 0.27, "rev-vdW-DF2": 0.36, "PBE0-D3(BJ)": 0.31, "r²SCAN": 0.31}, "the_step_across_that_top_in_r²SCAN+rVV10": {"gas's_move_Å": 3.2, "film's_largest_move_Å": 0.2, "smallest_ring_found_that_the_gas_passes_through": "Si₉O₉", "top_above_the_minima_on_its_two_sides,_at_the_relaxations'_settings_eV": [0.22, 0.03]}}, "cell 5": {"search": "The potential tried 71 windows and relaxed 21 hops among 38 sites, in 18,575 force calls. The path repeats after 11.9 Å. DFT was run at 4 of its 6 tops, and at 0 of rival paths.", "highest_top": {"energy_above_the_free_gas_eV": {"r²SCAN+rVV10": 0.64, "rev-vdW-DF2": 0.76, "PBE0-D3(BJ)": 0.7, "r²SCAN": 0.91}, "r²SCAN+rVV10": {"it_is": "a converged saddle", "zero-point_energy_above_the_free_gas's_eV": 0.05, "gas's_wavenumbers_per_cm": [180, 210, 220, 270, 2180], "gas's_bonds_Å": [1.136], "nearest_contacts_Å": "O···O 2.55, C···O 2.56, O···O 2.65, O···O 2.80, O···O 2.88, C···O 3.07", "gas's_Bader_charge": -0.02, "from_its_centre_to_the_untouched_film's_nearest_atom_Å": 2.22, "film's_largest_move_Å": "O 0.30", "film's_strain_energy_eV": 0.26, "film's_bonds_changed": "none", "gas's_atoms_from_its_centre_Å": "O 0.25 -0.12 -0.40; C -0.34 0.16 0.53", "film's_atoms_within_4_Å_of_that_centre": "O -0.49 -2.43 0.40; O -1.28 1.77 -1.23; O 2.23 0.73 1.16; O 1.06 2.55 -0.47; O 1.70 -1.73 1.82; O -1.36 -1.69 -2.20; Si 2.26 2.21 0.54; Si -1.22 -2.81 -1.01; Si -0.14 2.88 -1.48; Si 0.81 -2.95 1.25; Si 2.39 -0.36 2.33; Si -2.85 1.62 -1.55; O 1.86 -2.63 -2.04; O -3.15 0.23 -2.28"}}, "barrier_to_diffusion_eV": {"r²SCAN+rVV10": 0.92, "rev-vdW-DF2": 0.97, "PBE0-D3(BJ)": 0.97, "r²SCAN": 0.94}, "the_step_across_that_top_in_r²SCAN+rVV10": {"gas's_move_Å": 5.1, "film's_largest_move_Å": 0.1, "smallest_ring_found_that_the_gas_passes_through": "Si₇O₇", "top_above_the_minima_on_its_two_sides,_at_the_relaxations'_settings_eV": [0.87, 0.58]}}}, "run_times": ["r²SCAN+rVV10 relaxation and vibrations of the free gas, in VASP (2 atoms): 667 s on 16 vCPUs (AMD EPYC).", "single points in r²SCAN+rVV10, then rev-vdW-DF2, then r²SCAN, then PBE0-D3(BJ), in VASP, 16 runs (2 to 110 atoms): 187 to 1,884 s each on 16 vCPUs (AMD EPYC, Intel Xeon).", "r²SCAN+rVV10 relaxation of the film alone, in VASP, 7 runs (108 atoms): 171 to 620 s each on 16 vCPUs (AMD EPYC, Intel Xeon).", "the search for sites and paths with the learned potential PET-MAD-S 1.6, 5 runs (110 atoms): 2,446 to 6,010 s each on 16 vCPUs (AMD EPYC).", "r²SCAN+rVV10 relaxation of the gas at a site, in VASP, 19 runs (110 atoms): 178 to 1,219 s each on 16 vCPUs (AMD EPYC, Intel Xeon).", "r²SCAN+rVV10 search for the saddle at a top, in VASP, 18 runs (110 atoms): 356 to 1,814 s each on 16 vCPUs (AMD EPYC, Intel Xeon).", "r²SCAN+rVV10 relaxations from both sides of the highest top, in VASP, 5 runs (110 atoms): 1,115 to 1,996 s each on 16 vCPUs (AMD EPYC, Intel Xeon).", "single points in r²SCAN+rVV10, in VASP, 10 runs (108 atoms): 219 to 448 s each on 16 vCPUs (AMD EPYC, Intel Xeon).", "r²SCAN+rVV10 vibrations of the gas in the held film, in VASP, 10 runs (110 atoms): 609 to 1,110 s each on 16 vCPUs (AMD EPYC, Intel Xeon)."]}